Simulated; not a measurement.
{"formula": "LaSnF7", "space_group": "P2_1/c", "property": "band gap", "method": {"name": "HSE06, without phonons or spin–orbit coupling, but for the values that name the coupling", "program": "dft"}, "notes": ["The change that spin–orbit coupling makes to the gap is from HSE06 made self-consistent with it."], "values": {"band_gap_eV": 7.83, "gap_type": "direct", "valence_top_at": "Γ", "conduction_bottom_at": "Γ", "least_direct_gap_eV": 7.83, "band_gap_with_spin_orbit_eV": 7.83, "least_direct_gap_with_spin_orbit_eV": 7.83}, "structure": {"cell": {"a": 9.32, "b": 5.746, "c": 12.536, "beta": 118.23}, "sites": [["La", "4e", 0.1889, 0.2409, 0.2645], ["Sn", "4e", 0.2734, 0.7446, 0.0424], ["F", "4e", 0.0342, 0.7387, 0.9484], ["F", "4e", 0.037, 0.6008, 0.7313], ["F", "4e", 0.2592, 0.5523, 0.1678], ["F", "4e", 0.2697, 0.0219, 0.1335], ["F", "4e", 0.2833, 0.0414, 0.4585], ["F", "4e", 0.2878, 0.5571, 0.4196], ["F", "4e", 0.4876, 0.2344, 0.363]], "relaxed_in": "r²SCAN", "starting_structure": "a calculated one from the Materials Project"}, "ground_state": {"method": "r²SCAN", "program": "dft", "energy_above_hull_meV_per_atom": 0, "band_gap_eV": 6.45, "band_gap_with_spin_orbit_eV": 6.45, "magnetic_order": "none"}, "notes_on_the_results": {"on_the_method": {"known_error": "In our tests on 19 halides to which it gave over 6 eV, HSE06 was 2 eV narrower than the measured gap on average."}}, "run_times": {"this_property": ["HSE06 single point, 2 runs (36 atoms): 13 s (9 k-points) and 18 s (12 k-points) on 16 vCPUs (AMD EPYC).", "HSE06+SOC single point (36 atoms, 9 k-points): 60 s on 32 vCPUs (AMD EPYC).", "Together these used 40 vCPU-minutes."]}}